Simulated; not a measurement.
{"series": "Capture at the levels of O_N–O_N in wurtzite AlN", "what_changes": "the charge", "about": "These values are gathered from the members' own records, and the series may have further members that aren't given here. A pair of members is compared in the methods that have both. The methods disagree on it if two put it in opposite orders, each by more than any stated margin, and it's otherwise too close to tell if one is within that margin. Signs are counted likewise. A percentage is null where the mean size is within the margin. Agreement between methods doesn't show that they're right.", "quantities": [{"quantity": "the level above the valence band, in eV", "methods_and_checks": ["DFT, in supercells of 120 to 224 sites, with the screened hybrid HSE06, r²SCAN with 1/ε∞ of exact exchange (DD-r²SCAN), the middle-range hybrid HISS and plain r²SCAN. Each has its own band edges and its own curves, along the line between the two charges' minima. A small v is a vacancy. HSE06's levels passed their lab check, missing 55 measured ones, mostly in Si, Ge and GaN, by 0.13 eV on average (10% of the gap), while HISS's and r²SCAN's failed it. HSE06's differences within a host missed by 0.14 eV, nearly their own mean size, its only three in oxides were about 0.4 eV too shallow, and no gate oxide or silicon nitride was checked."], "members": [{"member": "(+2/+1)", "note": "+1 is never the stable charge. Its own record has further notes.", "HSE06": 4.38, "DD-r²SCAN": 4.9, "HISS": 5.0, "r²SCAN": 3.78}, {"member": "(0/-1)", "note": "-1 is never the stable charge. Its own record has further notes. In O_N–O_N(-1), O has left its site.", "HSE06": 5.47, "DD-r²SCAN": 6.01, "HISS": 6.09, "r²SCAN": 4.85}, {"member": "(-1/-2)", "note": "-1 is never the stable charge. Its own record has further notes. In O_N–O_N(-1), O has left its site. In O_N–O_N(-2), O has left its site. It's outside the gap in r²SCAN.", "HSE06": 5.42, "DD-r²SCAN": 6.08, "HISS": 6.04, "r²SCAN": 4.94}], "agreement": {"margin": 0.03, "all methods": {"on_each_member's_sign": {"agree": 3, "disagree": 0}}, "DD-r²SCAN against HSE06": {"on_each_member's_sign": {"agree": 3, "disagree": 0}, "mean_difference": 0.573, "mean_absolute_difference_as_percent_of_the_mean_size": 11.3, "mean_absolute_difference_in_changes_between_members_as_percent_of_their_mean_size": 12.8}, "HISS against HSE06": {"on_each_member's_sign": {"agree": 3, "disagree": 0}, "on_each_pair's_order": {"agree": 3, "disagree": 0}, "mean_difference": 0.62, "mean_absolute_difference_as_percent_of_the_mean_size": 12.2, "mean_absolute_difference_in_changes_between_members_as_percent_of_their_mean_size": 0.0}, "r²SCAN against HSE06": {"on_each_member's_sign": {"agree": 3, "disagree": 0}, "mean_difference": -0.567, "mean_absolute_difference_as_percent_of_the_mean_size": 11.1, "mean_absolute_difference_in_changes_between_members_as_percent_of_their_mean_size": 12.8}}}, {"quantity": "the mean of the two charges' relaxation energies, in eV", "methods_and_checks": ["DFT, in supercells of 120 to 224 sites, with the screened hybrid HSE06, r²SCAN with 1/ε∞ of exact exchange (DD-r²SCAN), the middle-range hybrid HISS and plain r²SCAN. Each has its own band edges and its own curves, along the line between the two charges' minima. A small v is a vacancy. These missed their lab check: 20 in HSE06, mostly in GaN, were too large by 0.17 eV on average (53% of their mean), as an offset and not a factor, though changes within a host were good to 28%."], "members": [{"member": "(+2/+1)", "note": "+1 is never the stable charge. Its own record has further notes. HSE06's, DD-r²SCAN's, HISS's and r²SCAN's rest on an extended curve.", "HSE06": 1.37, "DD-r²SCAN": 1.58, "HISS": 1.62, "r²SCAN": 1.41}, {"member": "(0/-1)", "note": "-1 is never the stable charge. Its own record has further notes. In O_N–O_N(-1), O has left its site. HSE06's and r²SCAN's rest on an extended curve.", "HSE06": 0.93, "HISS": 1.02, "r²SCAN": 0.91}, {"member": "(-1/-2)", "note": "-1 is never the stable charge. Its own record has further notes. In O_N–O_N(-1), O has left its site. In O_N–O_N(-2), O has left its site.", "HSE06": 1.07, "DD-r²SCAN": 1.14, "HISS": 1.18, "r²SCAN": 1.05}]}, {"quantity": "the classical barrier to capturing an electron, in eV, where the level is in the gap and the curves give one under 2.5", "methods_and_checks": ["DFT, in supercells of 120 to 224 sites, with the screened hybrid HSE06, r²SCAN with 1/ε∞ of exact exchange (DD-r²SCAN), the middle-range hybrid HISS and plain r²SCAN. Each has its own band edges and its own curves, along the line between the two charges' minima. A small v is a vacancy. These missed their lab check: half of 16 in HSE06 were 0.12 to 2.3 eV where the measured activation energy is under 0.09, so a high one doesn't show that the real capture is slow."], "members": [{"member": "(+2/+1)", "note": "+1 is never the stable charge. Its own record has further notes. HSE06's, DD-r²SCAN's, HISS's and r²SCAN's rest on an extended curve.", "HSE06": 0.01, "DD-r²SCAN": 0.04, "HISS": 0.01, "r²SCAN": 0.0}, {"member": "(0/-1)", "note": "-1 is never the stable charge. Its own record has further notes. In O_N–O_N(-1), O has left its site.", "DD-r²SCAN": 0.04, "HISS": 0.06}, {"member": "(-1/-2)", "note": "-1 is never the stable charge. Its own record has further notes. In O_N–O_N(-1), O has left its site. In O_N–O_N(-2), O has left its site."}]}]}